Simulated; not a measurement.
{"formula": "Sr3BiO6", "space_group": "R-3", "property": "band gap", "method": {"name": "HSE06, without phonons or spin–orbit coupling", "program": "dft", "known_error": "In our tests HSE06 and r²SCAN disagreed on which magnets are half-metals, as on Co₂MnSi and Co₂FeSi, and we have no test of one spin's gap against measurement."}, "notes": ["HSE06 exaggerates a metal's splitting of the spins, and can make a half-metal of one that really has no such gap, or no moments.", "The calculation keeps the crystal's symmetry, so it could miss a gap that needs orbitals or charges to order, or atoms to pair.", "The remaining notes are on the crystal's structure and ground state.", "Without a U, r²SCAN can turn an insulating oxide or halide with moments into a metal.", "r²SCAN can give a metal moments that are too large, or that the real one lacks, and can choose the wrong order."], "values": {"band_gap_eV": 0.0, "gap_of_one_spin_eV": 3.83}, "structure": {"cell": {"a": 10.123, "c": 11.816}, "sites": [["Sr", "18f", 0.0376, 0.2681, 0.2083], ["Bi", "3a", 0, 0, 0], ["Bi", "3b", 0, 0, 0.5], ["O", "18f", 0.0258, 0.1767, 0.8915], ["O", "18f", 0.0284, 0.191, 0.4066]], "relaxed_in": "r²SCAN", "starting_structure": "a calculated one from the Alexandria database"}, "ground_state": {"method": "r²SCAN", "program": "dft", "energy_above_hull_meV_per_atom": 91, "band_gap_eV": 0.0, "band_gap_with_spin_orbit_eV": 0.0, "magnetic_order": "ferromagnetic"}, "notes_on_the_results": {"notes": ["It is a half-metal in HSE06: the majority spin has a gap of 3.83 eV, with the Fermi level about 0.7 eV above the gap's lower edge.", "In r²SCAN it is a half-metal too."]}, "run_times": {"this_property": ["HSE06 single point with band energies (20 atoms, 54 k-points, bands at 6 k-points, spin-polarised): 9.1 min on 16 vCPUs (AMD EPYC)."]}}